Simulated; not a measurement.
{"formula": "ScCo5", "space_group": "F-43m", "property": "relaxed structure and formation energy", "method": {"name": "r²SCAN", "program": "dft", "known_error": "On magnetic metals in our tests, it missed measured formation enthalpies by 0.08 eV per atom and volumes by 2% on average. Its competing phases and elements may have used any of our builds. Put on one zero, their energies agreed within 0.13 meV per atom in nine of ten, but about one magnetic run in fifty ended in another state."}, "notes": ["A learned potential took the relaxation's first steps, and DFT finished it. No distortion of lower symmetry was looked for, except any that an order of spins or orbitals brings, so the crystal may be unstable against one.", "The hull is built from a list of measured and predicted phases of these elements, in the same method. Most of those were relaxed by a learned potential and then loosely by DFT, which in a few left the potential's cell as it was.", "In our tests the cohesive energies of 22 transition metals missed by 0.4 eV per atom on average, and a compound carries its elements' errors in proportion.", "The states at the Fermi level are averaged over about 0.1 eV.", "A label such as Co1 counts that element's sites, in the structure's order.", "The formation energy is relative to hcp Sc (ferromagnetic in r²SCAN, unlike the real metal; the moments lower that metal by about 40 meV per Sc atom) and ferromagnetic fcc Co (lower in r²SCAN than its usual form).", "r²SCAN puts the magnetic metals Cr, Fe and Co too low in energy beside many of their compounds, so one that has been made can seem unstable, most of all where that element is among its competing phases. In our tests, the formation energies of CoSb, Co₂P, Zr₂Co, HfCo₂, FeGe, FeSi and Cr₃Si lay about 0.1 to 0.2 eV per atom above measured ones, but those of Pt's alloys with Cr or Fe (CrPt₃, FePt, FePt₃ and Fe₃Pt) lay about as far below.", "r²SCAN can give a metal moments that are too large, or that the real one lacks, and can choose the wrong order."], "values": {"formation_energy_eV_per_atom": -0.092, "energy_above_hull_meV_per_atom": 46, "cohesive_energy_eV_per_atom": 4.7, "band_gap_eV": 0.0, "states_at_fermi_level_per_eV_per_atom": 0.87, "unenhanced_sommerfeld_coefficient_mJ_per_K2_per_mol_of_atoms": 2.04, "density_g_per_cm3": 7.5, "volume_Å3_per_atom": 12.52, "magnetic_order": "ferromagnetic", "kind_of_order_is_decided_in_this_method": true, "net_moment_μB_per_formula_unit": 7.88, "dimensions_of_bonding": 3, "is_polar": false, "nearest_neighbours_Å": {"Co–Co": 2.37, "Sc–Co": 2.78}, "neighbours": {"Sc": "16 Co (12 at 2.78 and 4 at 2.90 Å)", "Co1": "12 Co at 2.78 Å and 4 Sc at 2.90 Å", "Co2": "9 Co (6 at 2.37 and 3 at 2.78 Å) and 3 Sc at 2.78 Å [icosahedron]"}, "lowest_mixture_of_other_formulas": [{"formula": "ScCo2", "space_group": "Fd-3m", "share_of_atoms": 0.5, "formation_energy_eV_per_atom": -0.275, "structure_is_from": "the Materials Project"}, {"formula": "Co", "share_of_atoms": 0.5}], "energy_above_that_mixture_meV_per_atom": 46}, "structure": {"cell": {"a": 6.699}, "sites": [["Sc", "4a", 0, 0, 0], ["Co", "4c", 0.25, 0.25, 0.25], ["Co", "16e", 0.6251, 0.6251, 0.6251]], "relaxed_in": "r²SCAN", "before_relaxation": {"source": "a calculated one from the Alexandria database", "space_group": "F-43m", "cell": {"a": 6.72}, "sites": [["Sc", "4a", 0, 0, 0], ["Co", "4c", 0.25, 0.25, 0.25], ["Co", "16e", 0.6249, 0.6249, 0.6249]]}}, "notes_on_the_results": {"notes": ["Another structure of this formula, one built by analogy with a form of ScNi₅, in space group P6/mmm, lies 2 meV per atom above the crystal, which counts as a tie, and its volume is about 3% larger."]}, "run_times": {"relaxation_and_ground_state": ["The learned potential PET-OMat, first guess at the structure, which DFT may not use (6 atoms): 7 s on 4 vCPUs (AMD EPYC).", "r²SCAN single point, 2 runs (6 atoms, spin-polarised): 20 s (5×5×5 k-mesh) and 34 s (9×9×9 k-mesh, light settings) on 4 vCPUs (Intel Xeon).", "r²SCAN relaxation, 2 runs (6 atoms, 8×8×8 k-mesh, spin-polarised): 21 s (5 steps) and 34 s (4 steps) on 4 vCPUs (Intel Xeon).", "r²SCAN relaxation (12 atoms, 256 k-points, spin-polarised, 8 steps): 20 s on 16 vCPUs (AMD EPYC).", "r²SCAN single point, 9 runs: from 10 s (6 atoms, 9×9×9 k-mesh, light settings) to 1.9 min (12 atoms, 432 k-points, spin-polarised, light settings) on 4 vCPUs (Intel Xeon), summing to 7.1 min.", "r²SCAN single point, 6 runs (12 atoms, spin-polarised): from 10 s to 64 s (both of those: 432 k-points, light settings) on 16 vCPUs (AMD EPYC), summing to 2.2 min.", "r²SCAN single point with band energies (6 atoms, 11×11×11 k-mesh, bands at 108 k-points, spin-polarised): 60 s on 4 vCPUs (Intel Xeon).", "Together these used 81 vCPU-minutes."]}}